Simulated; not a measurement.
{"property": "binding of a point defect to a dislocation", "host": "GaP", "host_structure": "zinc-blende", "dislocation": "perfect 60° dislocation", "burgers_vector": "1/2⟨110⟩, 3.86 Å long", "line": "⟨110⟩", "glide_plane": "{111}", "core": "P core", "form": "glide set, with a 5/7 ring and a single period (rings as seen along the line)", "defect": "B in place of Ga", "series": ["Substitutes for Ga, and its vacancy, at the perfect 60° dislocation (P core) in GaP, by defect", "B in place of Ga at the dislocations of GaP, by dislocation"], "definition": "The defect's energy in the perfect crystal less that at its best place found at the core, each over the same cell without it, so that a positive value means attraction. The defect is defined by the atoms added and removed, and may take any shape. The main value has the Fermi level at the middle of each method's own gap, and on each side the charge that HSE06 makes stable there, among those found. The cores' own bands keep their filling.", "cell": "A periodic cell of 576 atoms, 15.4 Å long along the line, has two straight dislocations of opposite sign. Each lies 19 Å from the nearest other, and the cell was strained to cancel its mean stress, except along the line. They were begun undissociated, and the cell is too small for widely split partials. The two cores are chemically unlike, and can carry opposite charges, which shifts each one's electrostatic potential. One dislocation takes the defect.", "method": "Plane-wave PAW DFT in our DFT code, at 0 K, with no vibrations or spin–orbit coupling. Every run has a cutoff of 330 eV (the middle of its fade, and below the program's default for many elements) and Gaussian smearing of 0.01 eV. r²SCAN relaxed the structures, at its own lattice. The values in HSE06 and a dielectric-dependent r²SCAN hybrid (10.7% exact exchange, which is 1/ε∞ in r²SCAN) are single points on those. Each supercell's energy follows our DFT code's search for lower electronic states, magnetic ones included. The reference is a perfect supercell of 576 atoms with the same length along the line. Forces are under 0.02 eV/Å, at the k-point (¼, ¼, ¼). Charged cells have Kumagai and Oba's correction, with r²SCAN's static permittivity (a mean of 11.4), and the two cells are aligned by the potential at the atoms farthest from the cores. A charge counts only where our own test finds its carriers bound to the defect, and not spread through the cell or along a core. A carrier that only a hybrid's own relaxation would trap is missed.", "search": "At the core the learned potential PET-MAD made 57 relaxations, from unlike sites and from random leaps. At each charge of the main search another learned potential relaxed 36 starts. DFT relaxed 21 structures: the lowest of those and some sites picked for their strain or bonding, and at other charges its own lowest and some with a bond opened. The perfect crystal was searched likewise, with 4 in DFT.", "known_errors": "This kind of calculation missed its small check against measurements. In Si, r²SCAN binds neutral O 44% and neutral B 90% more strongly than measured, and neutral Au 53% more weakly, though measurements average over sites. A weaker check of sites, mostly against images of nitride alloys, passed with 9 of 10: in eight cases in GaN, AlN and diamond (four from one experiment) r²SCAN puts the solute on the observed side of the core, as its size alone would, and in GaN it picks the dislocation that gathers more Al, but not the one that gathers more Mg. Binding energies in other hosts, and the charge levels, are unchecked. In 15 repeats, a cell with 1.8 times the atoms changed r²SCAN's binding by 0.025 eV (3%) on average, and by up to 0.08 eV (20%) for a charged dopant in GaAs. In 5, a longer line changed it by 0.016 eV (1%) on average. In 29 random cases, two searches from different seeds, one twice as wide and neither with exchanges of atoms, gave main values within 0.05 eV in 25. For a vacancy and an interstitial in SiC they differed by 0.6 and 0.7 eV (19 and 66%). In 6 cases the energy at some charge differed by over 0.1 eV, so the other charges and the levels are less sure. On 67 bindings in 14 semiconductors, r²SCAN in VASP differed by 0.024 eV (2%) on average, and at most by 0.18 eV (43%), for Cu in InP. That leaves out five in which VASP ended in another spin state, and those in which it gave no value. In 58 tests of r²SCAN, PBEsol and RPBE on small cells, these settings gave forces within 0.5% of those at 600 eV with the default cores.", "charge": {"at_the_core": 0, "in_the_perfect_crystal": 0}, "binding_energy_eV": {"r²SCAN": 0.74, "HSE06": 0.76, "dielectric-dependent r²SCAN hybrid": 0.77}, "agreement": "All find attraction. They span 0.03 eV, or 4% of their mean size.", "by_charge": {"+2": {"r²SCAN at the core": "4 P at 1.99–2.04 Å, 0.0 μB", "r²SCAN in the perfect crystal": "leaves holes in a band"}, "+1": {"r²SCAN at the core": "4 P at 1.99–2.05 Å, 1.0 μB", "r²SCAN in the perfect crystal": "not calculated"}, "0": {"r²SCAN at the core": "4 P at 1.98–2.05 Å, 0.0 μB", "r²SCAN in the perfect crystal": "4 P at 2.07 Å, 0.0 μB", "binding_eV": {"r²SCAN": 0.74, "HSE06": 0.76}}, "−2": {"r²SCAN at the core": "changes the other dislocation's bonds, probably by passing carriers to it", "r²SCAN in the perfect crystal": "leaves electrons in a band"}}, "charge_levels": {"about": "Transitions between the charges that count, in eV above the perfect crystal's valence edge, so with no shallow, hydrogen-like ones. HSE06 has only the charges that r²SCAN makes stable, or nearly so, in or near its gap, at the core or in the crystal. The core's are given only within the window in which the clean core stays neutral, as judged by the clean array's bands and by opening or forming a bond to trap two carriers, with like trials of one. Here it's narrowed by a deeper trap, which separate runs found by relaxing a guest's charged form without the guest.", "r²SCAN": {"crystal's_gap": 1.85, "in_the_perfect_crystal": "none found", "window": [0.46, 1.11], "at_the_core": {"+2/0": 0.59}, "binding_eV_with_the_Fermi_level_at_the_window's_ends": [1.01, 0.74]}, "HSE06": {"crystal's_gap": 2.23, "in_the_perfect_crystal": "none found", "window": [0.76, 1.51], "at_the_core": {"+2/0": 0.9}, "binding_eV_with_the_Fermi_level_at_the_window's_ends": [1.05, 0.76]}}, "by_place": {"about": "r²SCAN's binding at each unlike place that it relaxed, with the charge 0 there and in the perfect crystal.", "columns": ["x from the core's middle (Å)", "y", "the clean site's volume (% over the crystal's)", "nearest atoms", "binding (eV)"], "rows": [[1.3, -2.6, -6.5, "4 P at 1.98–2.05 Å", 0.74], [-1.7, -2.6, -5.2, "4 P at 1.98–2.07 Å", 0.63], [-4.9, -2.4, -2.3, "4 P at 2.00–2.10 Å", 0.22], [1.4, -2.8, -6.5, "4 P at 1.98–2.05 Å", 0.16], [-8.0, 10.3, 0.2, "4 P at 2.06–2.08 Å", -0.02, "between the dislocations"], [-2.0, 0.6, -1.5, "4 P at 2.01–2.14 Å", -0.21], [1.6, 4.0, 10.9, "3 P at 1.98–2.03 Å", -1.08]]}, "structures_in_r²SCAN": {"about": "Of the main states. Atoms are given in Å from the guest, with z along the line, and at the core y normal to {111}. The crystal's nearest neighbours are 2.36 Å apart. A Löwdin charge depends on its basis, and suits only a comparison of the two places.", "clean_core": {"period_ang": 3.86, "in_7.71_ang_of_line": {"rings_of_3_4_5_or_7_atoms": {"5": 2, "7": 6}, "atoms_without_their_four_usual_neighbours": {"P bonded to 2 Ga and 1 P": 2, "P bonded to 3 Ga and 1 P": 2}}, "shortest_and_longest_bonds_ang": {"Ga–P": [2.29, 2.52], "P–P": [2.21, 2.21]}, "least_and_greatest_bond_angle_deg": [85, 137]}, "at_the_core": {"ang_from_the_core's_middle": 2.9, "side": "the extra half-plane's (compressed)", "clean_site's_Voronoi_volume_percent_over_the_crystal's": -6.5, "clean_site's_neighbours": {"P": 4}, "electron's_potential_energy_at_the_clean_site_over_the_far_atoms'_eV": 0.42, "nearest_atoms": "4 P at 1.98–2.05 Å", "ang_off_its_site": 0.13, "host_atoms_that_moved_over_0.3_bonds": 0, "Lowdin_charge_e": -0.44, "moment_added_to_the_cell_muB": 0.0, "atoms": ["B 0.00 0.00 0.00", "P -1.81 -0.77 0.28", "P -0.39 1.97 -0.06", "P 0.98 -0.59 1.68", "P 0.98 -0.63 -1.69", "Ga -2.97 0.04 -1.53", "P -2.30 2.27 -1.16", "Ga 3.14 0.23 1.59", "Ga 1.44 3.19 -0.80", "Ga -1.99 -3.07 0.22", "Ga -2.90 0.07 2.25", "Ga 1.20 -2.93 1.90", "Ga 1.21 -2.95 -1.87", "Ga 0.03 0.12 -3.73", "Ga 3.11 0.23 -2.16", "Ga 0.05 0.11 3.79", "P 2.74 2.54 1.19", "P -2.06 -0.81 -3.52", "P -2.34 2.34 2.64"]}, "in_the_perfect_crystal": {"nearest_atoms": "4 P at 2.07 Å", "ang_off_its_site": 0.0, "host_atoms_that_moved_over_0.3_bonds": 0, "Lowdin_charge_e": -0.39, "moment_added_to_the_cell_muB": 0.0, "relaxation_volume_from_the_cell's_pressure_ang3": -20.5, "atoms": ["B 0.00 0.00 0.00", "P 0.00 2.07 0.00", "P -1.95 -0.69 0.00", "P 0.98 -0.69 1.69", "P 0.98 -0.69 -1.70", "Ga -1.09 3.07 1.89", "Ga -1.09 3.07 -1.89", "Ga -3.25 0.00 1.89", "Ga -3.25 0.00 -1.89", "Ga 2.18 3.07 0.00", "Ga -2.17 -3.08 0.00", "Ga 3.26 0.00 1.88", "Ga 1.08 -3.08 -1.88", "Ga 3.26 0.00 -1.88", "Ga 1.08 -3.08 1.88", "Ga -0.01 0.00 3.78", "Ga -0.01 0.00 -3.78"]}}, "run_times": ["r²SCAN relaxation of the host alone in the dipole's cell, with a search for lower electronic states, in our DFT code (576 atoms): 45 s on one H100.", "a search of a defect's sites and shapes, with the learned potential PET-MAD, 2 runs (576 atoms): 188 to 325 s each on 16 vCPUs (AMD EPYC, AMD EPYC 9755).", "r²SCAN relaxation of the defect in the dipole's cell, with a search for lower electronic states, in our DFT code, 21 runs (576 atoms): 43 to 261 s each on one H100.", "relaxations with a learned potential, and not DFT, 7 runs (576 atoms): 4 to 14 s each on one shared H100.", "r²SCAN relaxation of the host after the guest has left, in the dipole's cell, with a search for lower electronic states, in our DFT code, 6 runs (576 atoms): 46 to 68 s each on one H100.", "HSE06 single point of the defect in the dipole's cell, with a search for lower electronic states, in our DFT code, 2 runs (576 atoms): 86 to 87 s each on one H100.", "HSE06 single point of the host alone in the dipole's cell, with a search for lower electronic states, in our DFT code (576 atoms): 85 s on one H100.", "r²SCAN relaxation of carriers that the clean core traps, in the dipole's cell, with a search for lower electronic states, in our DFT code, 8 runs (576 atoms): 46 to 149 s each on one H100.", "HSE06 single point of carriers that the clean core traps, in the dipole's cell, with a search for lower electronic states, in our DFT code, 2 runs (576 atoms): 87 to 97 s each on one H100.", "dielectric-dependent r²SCAN hybrid single point of the defect in the dipole's cell, with a search for lower electronic states, in our DFT code (576 atoms): 118 s on one H100.", "dielectric-dependent r²SCAN hybrid single point of the host alone in the dipole's cell, with a search for lower electronic states, in our DFT code (576 atoms): 116 s on one H100.", "r²SCAN relaxation of the host alone in the perfect supercell, with a search for lower electronic states, in our DFT code (576 atoms): 35 s on one H200.", "r²SCAN relaxation of the defect in the perfect supercell, with a search for lower electronic states, in our DFT code, 4 runs (576 atoms): 42 to 54 s each on one H100.", "HSE06 single point of the defect in the perfect supercell, with a search for lower electronic states, in our DFT code (576 atoms): 89 s on one H100.", "HSE06 single point of the host alone in the perfect supercell, with a search for lower electronic states, in our DFT code (576 atoms): 79 s on one H200.", "dielectric-dependent r²SCAN hybrid single point of the defect in the perfect supercell, with a search for lower electronic states, in our DFT code (576 atoms): 122 s on one H100.", "dielectric-dependent r²SCAN hybrid single point of the host alone in the perfect supercell, with a search for lower electronic states, in our DFT code (576 atoms): 112 s on one H200."]}